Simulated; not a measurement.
{"formula": "Pr4As3", "space_group": "I-43d", "property": "relaxed structure and formation energy", "method": {"name": "r²SCAN+rVV10", "program": "our DFT code", "known_error": "On compounds with a large volume per atom in our tests, it missed measured formation enthalpies by 0.06 eV per atom and volumes by 1.7% on average. Its competing phases and elements may have used one too. Put on one zero, their energies agreed within 0.13 meV per atom in nine of ten, but about one magnetic run in fifty ended in another state."}, "notes": ["A learned potential took the relaxation's first steps, and DFT finished it. No distortion of lower symmetry was looked for, except any that an order of spins or orbitals brings, so the crystal may be unstable against one.", "The hull is built from a list of measured and predicted phases of these elements, in the same method. Most of those were relaxed by a learned potential and then loosely by DFT, which in a few left the potential's cell as it was.", "The states at the Fermi level are averaged over about 0.1 eV.", "The formation energy is relative to double hcp Pr and grey As.", "Our list of phases has no other structure of this formula, so none was compared.", "Pr is calculated as trivalent, with its 4f electrons held in the core, so their moment and levels are left out. Its PAW file is pslibrary's, regenerated with an added f projector that was set by agreement with VASP.", "Holding 4f in the core leaves false steps in formation energy from one lanthanide to the next. The energy above the hull mostly cancels these steps. A frozen 4f shell overstates the lanthanides' contraction. In our r²SCAN tests against measured cells, insulators' volumes were typically 2% too large with Pr or Nd and 1 to 2% too small with Dy to Tm, against 0.5% too large with Y, La or Lu."], "structure": {"cell": {"a": 9.065}, "sites": [["Pr", "16c", 0.0665, 0.0665, 0.0665], ["As", "12a", 0.375, 0, 0.25]], "relaxed_in": "r²SCAN+rVV10", "before_relaxation": {"source": "a calculated one from the Materials Project", "space_group": "I-43d", "cell": {"a": 9.103}, "sites": [["Pr", "16c", 0.0663, 0.0663, 0.0663], ["As", "12a", 0.375, 0, 0.25]]}}, "values": {"formation_energy_eV_per_atom": -1.489, "energy_above_hull_meV_per_atom": 33, "band_gap_eV": 0.0, "states_at_fermi_level_per_eV_per_atom": 0.96, "unenhanced_sommerfeld_coefficient_mJ_per_K2_per_mol_of_atoms": 2.26, "density_g_per_cm3": 7.03, "volume_Å3_per_atom": 26.61, "magnetic_order_without_4f_moments": "none", "dimensions_of_bonding": 3, "is_polar": false, "nearest_neighbours_Å": {"Pr–As": 2.98}, "neighbours": {"Pr": "6 As (3 at 2.98 and 3 at 3.31 Å) and 5 Pr (3 at 3.54 and 2 at 3.93 Å) [PrAs₆ octahedron, uneven bonds, angles 80 to 107°]", "As": "8 Pr (4 at 2.98 and 4 at 3.31 Å)"}, "lowest_mixture_of_other_formulas": [{"formula": "PrAs", "space_group": "Fm-3m", "share_of_atoms": 0.857, "formation_energy_eV_per_atom": -1.776, "structure_is_from": "the Materials Project"}, {"formula": "Pr", "share_of_atoms": 0.143}], "energy_above_that_mixture_meV_per_atom": 33}, "measured": ["Measured: density 7.196 g/cm³ (anti-Th3P4 type, X-ray diffraction)."], "notes_on_the_results": {"notes": ["The relaxed crystal is itself among the listed phases, one from the Materials Project, and the Materials Project or the COD lists a sample in its space group.", "No lower state came from starting with parallel or opposed spins. The first, coarse run had moments, which died in the relaxation."]}, "run_times": {"relaxation_and_ground_state": ["Our DFT code, r²SCAN+rVV10 single point, 7 runs (14 atoms): from 14 s (5×5×5 k-mesh, light settings) to 34 s (5×5×5 k-mesh, spin-polarised, light settings) on 4 vCPUs (AMD EPYC), summing to 2.9 min.", "Our DFT code, r²SCAN+rVV10 single point, 8 runs (spin-polarised, light settings): from 11 s to 20 s (both of those: 14 atoms, 5×5×5 k-mesh) on 16 vCPUs (AMD EPYC), summing to 2.1 min.", "Our DFT code, r²SCAN+rVV10 relaxation, 2 runs (14 atoms, 5×5×5 k-mesh, spin-polarised, 3 steps): 16 to 22 s each on 16 vCPUs (AMD EPYC).", "Our DFT code, r²SCAN+rVV10 single point with band energies (14 atoms, 5×5×5 k-mesh, bands at 39 k-points): 13 s on 16 vCPUs (AMD EPYC).", "Together these used 59 vCPU-minutes."]}}